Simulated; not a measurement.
{"formula": "Tl2U3HfO12", "space_group": "R-3m", "property": "relaxed structure and formation energy", "method": {"name": "r²SCAN", "program": "dft", "known_error": "On compounds of Pa to Cm in our tests, with or without rVV10, it missed over 50 measured formation enthalpies by 0.07 to 0.08 eV per atom and 147 volumes by 2.2% on average. Its competing phases and elements may have used any of our builds. Put on one zero, their energies agreed within 0.13 meV per atom in nine of ten, but about one magnetic run in fifty ended in another state."}, "notes": ["A learned potential took the relaxation's first steps, and DFT finished it. No distortion of lower symmetry was looked for, except any that an order of spins or orbitals brings, so the crystal may be unstable against one.", "The values with spin–orbit coupling rest on a further run, with no atom moved. All the others leave it out. With Pa to Cm we haven't tested the coupling's effect on the formation energy against measurement, and it can differ much between functionals and between programs.", "The hull is built from a list of measured and predicted phases of these elements, in the same method. Most of those were relaxed by a learned potential and then loosely by DFT, which in a few left the potential's cell as it was.", "In our tests the cohesive energies of 22 transition metals missed by 0.4 eV per atom on average, and a compound carries its elements' errors in proportion.", "In our tests the cohesive energies of Th to Cm missed by up to 1 eV per atom.", "Without spin–orbit coupling, which lowers free atoms of Tl, Pb, Bi and Po, the cohesive energy is too high.", "A label such as O1 counts that element's sites, in the structure's order.", "Our list of phases has no other structure of this formula, so none was compared.", "Uranium has no stable isotope, so this crystal is radioactive.", "Where empty 5f levels set the gap, that in r²SCAN can be far narrower than a hybrid functional's, and we haven't tested it against measurement.", "With spin–orbit coupling a gap in r²SCAN is usually too narrow, so it needn't be nearer the real one than the gap without."], "values": {"formation_energy_eV_per_atom": -2.929, "energy_above_hull_meV_per_atom": 55, "cohesive_energy_eV_per_atom": 6.32, "band_gap_eV": 2.08, "gap_is_direct": false, "least_direct_gap_eV": 2.16, "density_g_per_cm3": 7.32, "volume_Å3_per_atom": 18.82, "magnetic_order": "none", "formation_energy_with_spin_orbit_eV_per_atom": -2.95, "band_gap_with_spin_orbit_eV": 1.57, "least_direct_gap_with_spin_orbit_eV": 1.65, "dimensions_of_bonding": 3, "is_polar": false, "nearest_neighbours_Å": {"U–O": 2.0, "Hf–O": 2.08, "Tl–O": 2.98}, "neighbours": {"Tl": "6 O (3 at 2.98 and 3 at 3.08 Å)", "U": "6 O (2 at 2.00 and 4 at 2.12 Å) [UO₆ octahedron, angles 86 to 94°]", "Hf": "6 O at 2.08 Å [HfO₆ octahedron]", "O1": "2 U at 2.12 Å (140° apart) and 1 Tl at 2.98 Å", "O2": "1 U at 2.00 Å, 1 Hf at 2.08 Å and 1 Tl at 3.08 Å"}, "shortest_distances_of_other_pairs_Å": {"Tl–U": 3.77, "U–Hf": 3.85, "U–U": 3.98}, "lowest_mixture_of_other_formulas": [{"formula": "Tl2U2O7", "space_group": "Imma", "share_of_atoms": 0.611, "formation_energy_eV_per_atom": -2.669, "structure_is_by_analogy": true}, {"formula": "UO3", "space_group": "I4/mmm", "share_of_atoms": 0.222, "formation_energy_eV_per_atom": -3.24, "structure_is_from": "our own calculations"}, {"formula": "HfO2", "space_group": "P2_1/c", "share_of_atoms": 0.167, "formation_energy_eV_per_atom": -3.802, "structure_is_from": "the Materials Project"}], "energy_above_that_mixture_meV_per_atom": 55}, "structure": {"cell": {"a": 7.957, "c": 18.534}, "sites": [["Tl", "6c", 0, 0, 0.3277], ["U", "9d", 0.5, 0, 0.5], ["Hf", "3a", 0, 0, 0], ["O", "18h", 0.121, 0.879, 0.1944], ["O", "18h", 0.1241, 0.8759, 0.9366]], "relaxed_in": "r²SCAN", "before_relaxation": {"source": "a calculated one from the Alexandria database", "space_group": "R-3m", "cell": {"a": 8.001, "c": 18.678}, "sites": [["Tl", "6c", 0, 0, 0.3302], ["U", "9d", 0.5, 0, 0.5], ["Hf", "3a", 0, 0, 0], ["O", "18h", 0.1217, 0.8783, 0.1932], ["O", "18h", 0.1241, 0.8759, 0.9368]]}}, "notes_on_the_results": {"notes": ["Through its 6 O, Tl shares faces with 3 U, and corners with 3 Hf. Through its 6 O, U shares faces with 2 Tl, and corners with 4 U (U–O–U 140°) and 2 Hf. Through its 6 O, Hf shares corners with 6 Tl and 6 U.", "The formation energy is relative to hcp Tl, α-U, hcp Hf and O₂ molecules.", "No moments survive from a start with parallel spins.", "The band gap is indirect, from a point near k = (0.34, 0, 0.08) to the zone-boundary point k = (0, 0, 1.5). The least direct gap lies at a point near k = (0.32, 0, 0.04). Here k is in the reciprocal axes of the conventional cell."]}, "run_times": {"relaxation_and_ground_state": ["The learned potential PET-OMat, first guess at the structure, which DFT may not use (18 atoms): 10 s on 4 vCPUs (AMD EPYC).", "r²SCAN single point, 3 runs (18 atoms): from 17 s (3×3×3 k-mesh) to 35 s (5×5×5 k-mesh) on 4 vCPUs (Intel Xeon), summing to 74 s.", "r²SCAN relaxation (18 atoms, 3×3×3 k-mesh, 6 steps): 31 s on 4 vCPUs (AMD EPYC).", "r²SCAN single point with band energies (18 atoms, 3×3×3 k-mesh, bands at 41 k-points): 9 s on 16 vCPUs (Intel Xeon).", "r²SCAN single point with band energies, 2 runs (18 atoms, 3×3×3 k-mesh): 10 s (bands at 26 k-points) and 33 s (bands at 28 k-points) on 4 vCPUs.", "r²SCAN+SOC single point with band energies, 2 runs (18 atoms, 3×3×3 k-mesh): 14 s (with a search for the band edges over many further k-points) and 17 s (bands at 10 k-points) on 16 vCPUs (Intel Xeon).", "Together these used 21 vCPU-minutes."]}}